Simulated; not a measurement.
{"formula": "MgAlBO4", "space_group": "Pnma", "property": "effective masses", "method": {"name": "r²SCAN without spin–orbit coupling or phonons, as the bare bands' conductivity masses, averaged over each edge's carriers at 300 K", "program": "The DFT code and BoltzTraP2 26.3.1"}, "notes": ["A carrier's mass is the harmonic mean over directions.", "The distance to the next band is the least at one k-point, among the states within 0.1 eV of the edge.", "Coordinates of k are in the reciprocal axes of the conventional cell.", "The remaining notes are on the crystal's structure and ground state.", "The gap in r²SCAN is typically 20 to 30% too narrow, by our tests."], "caution": "Some of these results are doubtful; see the notes after them.", "structure": {"cell": {"a": 9.867, "b": 5.673, "c": 4.325}, "sites": [["Mg", "4c", 0.2243, 0.25, 0.4859], ["Al", "4a", 0, 0, 0], ["B", "4c", 0.4127, 0.25, 0.9086], ["O", "4c", 0.056, 0.25, 0.7561], ["O", "4c", 0.4193, 0.25, 0.2405], ["O", "8d", 0.1489, 0.5386, 0.2649]], "relaxed_in": "r²SCAN", "starting_structure": "a measured one from the Crystallography Open Database"}, "values": {"electron_mass_mₑ": 0.47, "electron_masses_by_direction_mₑ": {"along b": 0.45, "along a": 0.46, "along c": 0.52}, "electron_density_of_states_mass_mₑ": 0.47, "effective_density_of_conduction_states_at_300_K_per_cm3": 8.1e+18, "conduction_bottom_at": "Γ", "distance_to_the_next_conduction_band_eV": 1.48, "hole_mass_mₑ": 3.2, "hole_masses_by_direction_mₑ": {"along c": 1.8, "along b": 3.1, "along a": 20}, "hole_density_of_states_mass_mₑ": 6.5, "effective_density_of_valence_states_at_300_K_per_cm3": 4.2e+20, "valence_top_at": "near k = (0, 0, 0.43)", "distance_to_the_next_valence_band_eV": 0.0}, "ground_state": {"method": "r²SCAN", "program": "dft", "energy_above_hull_meV_per_atom": 0, "magnetic_order": "none"}, "notes_on_the_results": {"on_the_method": {"known_error": "We have no test on bands as narrow as its holes', whose masses depend strongly on the functional, and whose real carriers often hop as small polarons, while in our tests the electrons' masses of 12 semiconductors were 8% off HSE06's."}}, "run_times": {"this_property": ["r²SCAN single point with band energies, 6 runs (28 atoms, 40 k-points): from 10 s (bands at 48 k-points) to 38 s (bands at 320 k-points) on 16 vCPUs (AMD EPYC), summing to 2.3 min.", "r²SCAN single point with band energies (28 atoms, 40 k-points, bands at 1 k-point): 8 s on 4 vCPUs (AMD EPYC).", "BoltzTraP2, band interpolation and Boltzmann transport (28 atoms, 9 bands, 621 irreducible k-points): 21 s on 4 vCPUs (Intel Xeon).", "Together these used 38 vCPU-minutes."]}}